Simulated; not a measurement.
{"formula": "YBi3O4Cl4", "space_group": "Pmm2", "property": "refractive index and optical absorption", "method": {"name": "r²SCAN with spin–orbit coupling, by independent particles, with the shift that would give HSE06's gap without the coupling, and without excitons, local fields or phonons", "program": "dft", "known_error": "In our tests it missed 15 measured gaps of compounds of Tl, Pb or Bi by 0.4 eV on average, mostly too low, and eight refractive indices were 4% too high."}, "notes": ["Each transition is smeared by 0.1 eV, which limits how well an onset is placed.", "The remaining notes are on the crystal's structure and ground state.", "Without spin–orbit coupling, a wide gap in r²SCAN+rVV10 of an oxide of Bi is typically within about 10% of the measured edge of absorption.", "With spin–orbit coupling a gap in r²SCAN+rVV10 is usually too narrow, so it needn't be nearer the real one than the gap without."], "caution": "The crystal's structure or ground state is in some doubt; see the notes after the results.", "structure": {"cell": {"a": 3.849, "b": 7.765, "c": 7.338}, "sites": [["Y", "1a", 0, 0, 0], ["Bi", "1b", 0, 0.5, -0.003], ["Bi", "2h", 0.5, 0.2464, 0.663], ["O", "1c", 0.5, 0, 0.8292], ["O", "1d", 0.5, 0.5, 0.8341], ["O", "2g", 0, 0.2525, 0.834], ["Cl", "1a", 0, 0, 0.4747], ["Cl", "1b", 0, 0.5, 0.4726], ["Cl", "2h", 0.5, 0.2244, 0.1757]], "relaxed_in": "r²SCAN+rVV10", "starting_structure": "a calculated one, made by putting other elements into a structure from the Materials Project or the Crystallography Open Database and relaxing it with the learned potential PET-OMat"}, "values": {"refractive_index_at_long_wavelengths": 2.29, "electronic_permittivity": 5.23, "refractive_index_at_589_nm": 2.38, "refractive_index_at_589_nm_by_polarisation": {"along a": 2.43, "along b": 2.44, "along c": 2.26}, "birefringence_at_long_wavelengths": 0.154, "birefringence_at_589_nm": 0.174, "abbe_number": 19, "onset_of_direct_absorption_at_1_per_μm_eV": 3.78, "onset_above_band_gap_eV": 0.41, "onset_of_direct_absorption_at_10_per_μm_eV": 4.35, "direct_absorption_at_589_nm_per_μm": 0, "efficiency_of_an_ideal_solar_cell_0.5_μm_thick_by_direct_absorption_percent": 0.4}, "ground_state": {"method": "r²SCAN+rVV10", "program": "dft", "energy_above_hull_meV_per_atom": 1, "magnetic_order": "none"}, "notes_on_the_results": {"notes": ["Every transition is moved up by 0.56 eV, which without the coupling would make the least direct gap 3.82 eV, as in HSE06. The coupling narrows r²SCAN's least direct gap by 0.44 eV, to 2.81 eV, which the shift makes 3.37 eV. It narrows r²SCAN's band gap by 0.44 eV, and the same change turns the 3.82 eV in HSE06 into 3.37 eV.", "Direct absorption that is under 1 per μm, but can still matter in a thick piece, begins at the least direct gap of 3.37 eV.", "Some polarisation reaches 1 per μm at 3.68 eV, and at 4.12 eV all of them do, a spread of 0.44 eV. By axis, it is first reached at 4.12 eV along a, 4.06 eV along b and 3.68 eV along c.", "Up to 10 eV, the mean ε₂, smoothed by 0.1 eV, has peaks of 7.2 at 5.5 eV and 7.4 at 7.4 eV.", "Without the coupling, by the same functional and shift, absorption would reach 1 per μm at 4.24 eV, which is 0.42 eV above its band gap of 3.82 eV; the spread between polarisations would be 0.59 eV; the index at 589 nm would be 2.31; the Abbe number would be 24.4; a film's efficiency would be 0.0%.", "The remaining notes are on the crystal's structure and ground state.", "The crystal's strongest bonds, judged by their lengths, formed layers before its relaxation, and now form a three-dimensional network."]}, "run_times": {"this_property": ["r²SCAN single point, 2 runs (12 atoms): 11 s (54 k-points) and 38 s (200 k-points) on 4 vCPUs (Intel Xeon).", "r²SCAN single point with band energies (12 atoms, 54 k-points, bands at 91 k-points): 8 s on 16 vCPUs (AMD EPYC).", "r²SCAN single point with band energies (12 atoms, 54 k-points, bands at 25 k-points): 17 s on 4 vCPUs (AMD EPYC).", "HSE06 single point with band energies (12 atoms, 45 k-points, bands at 5 k-points): 12 s on 16 vCPUs (AMD EPYC).", "r²SCAN+SOC single point with band energies (12 atoms, 54 k-points, with a search for the band edges over many further k-points): 8 s on 16 vCPUs (AMD EPYC).", "r²SCAN+SOC single point with independent-particle optics (12 atoms, 72 k-points, 4,608-point k-mesh for the optics, 206 bands): 8.8 min on 16 vCPUs (AMD EPYC).", "r²SCAN single point with independent-particle optics (12 atoms, 72 k-points, 4,608-point k-mesh for the optics, 103 bands): 99 s on 16 vCPUs (AMD EPYC).", "r²SCAN single point with independent-particle optics (12 atoms, 72 k-points, 103 bands, k·p interpolation between the k-points): 97 s on 4 vCPUs (Intel Xeon).", "Together these used 3.1 vCPU-hours."]}}